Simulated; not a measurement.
{"formula": "Ag3AsO4", "space_group": "P-43n", "property": "relaxed structure and formation energy", "method": {"name": "r²SCAN", "program": "dft", "known_error": "On oxides and halides in our tests, it missed measured formation enthalpies by 0.07 eV per atom and volumes by 1% on average. Its competing phases and elements may have used one too. Put on one zero, their energies agreed within 0.13 meV per atom in nine of ten, but about one magnetic run in fifty ended in another state."}, "notes": ["A learned potential took the relaxation's first steps, and DFT finished it. No distortion of lower symmetry was looked for, except any that an order of spins or orbitals brings, so the crystal may be unstable against one.", "The hull is built from a list of measured and predicted phases of these elements, in the same method. Most of those were relaxed by a learned potential and then loosely by DFT, which in a few left the potential's cell as it was.", "In our tests the cohesive energies of 22 transition metals missed by 0.4 eV per atom on average, and a compound carries its elements' errors in proportion.", "The formation energy is relative to fcc Ag, black As (not its usual form) and O₂ molecules.", "A real form can lie above another if it is made at high pressure or temperature. DFT can also misrank two forms, as r²SCAN puts rutile above anatase, and hcp Co above bcc.", "r²SCAN puts Cu's and Ag's filled d levels too high, so such a compound's gap is typically 0.8 to 1.5 eV too narrow, and can close."], "caution": "Some of these results are doubtful; see the notes after them.", "structure": {"cell": {"a": 6.139}, "sites": [["Ag", "6c", 0.25, 0.5, 0], ["As", "2a", 0, 0, 0], ["O", "8e", 0.1601, 0.1601, 0.1601]], "relaxed_in": "r²SCAN", "before_relaxation": {"source": "a calculated one from the Materials Project", "space_group": "P-43n", "cell": {"a": 6.144}, "sites": [["Ag", "6c", 0.25, 0.5, 0], ["As", "2a", 0, 0, 0], ["O", "8e", 0.1608, 0.1608, 0.1608]]}}, "values": {"formation_energy_eV_per_atom": -0.748, "energy_above_hull_meV_per_atom": 9, "cohesive_energy_eV_per_atom": 3.6, "band_gap_eV": 0.09, "gap_is_direct": false, "least_direct_gap_eV": 0.22, "density_g_per_cm3": 6.64, "volume_Å3_per_atom": 14.46, "magnetic_order": "none", "dimensions_of_bonding": 3, "is_polar": false, "nearest_neighbours_Å": {"As–O": 1.7, "Ag–O": 2.37}, "neighbours": {"Ag": "4 O at 2.37 Å and 2 Ag at 3.07 Å [AgO₄, with angles of 93 and 153°]", "As": "4 O at 1.70 Å [AsO₄ tetrahedron]", "O": "1 As at 1.70 Å and 3 Ag at 2.37 Å"}, "lowest_mixture_of_other_formulas": [{"formula": "Ag2AsO4", "space_group": "Fddd", "share_of_atoms": 0.875, "formation_energy_eV_per_atom": -0.79, "structure_is_by_analogy": true}, {"formula": "Ag", "share_of_atoms": 0.125}], "energy_above_that_mixture_meV_per_atom": -57}, "measured": ["The measured enthalpy of formation is −0.821 eV per atom, at 298 K, taken here to be of the form with space group P-43n (quoted by Wikipedia).", "The measured optical gap is 1.55 eV, from a Tauc plot for direct transitions, at an unstated temperature, by diffuse reflectance, on a powder, taken here to be of the form with space group P-43n (Santos et al., International Journal of Environmental Research and Public Health, 2025).", "A measured enthalpy of formation is usually for about 298 K, and from the elements in their standard states. It includes zero-point motion and the heat that the compound and its elements take up from 0 K, which a calculated formation energy leaves out.", "Measured: band gap 1.6 eV (powder).", "Measured: density 6.657 g/cm³ (298 K).", "Measured: density 6.657 g/cm³.", "Measured: formation enthalpy -634 kJ/mol (at 298 K).", "Measured: formation enthalpy -0.8218 eV/atom (298 K).", "Measured: formation enthalpy -634.3 kJ/mol (298 K).", "Measured: volume 14.31 Å³/atom (diffraction)."], "notes_on_the_results": {"notes": ["With a gap as narrow as this crystal's, r²SCAN can put the wrong valley lowest, as it does in Ge.", "Through its 4 O, Ag shares corners with 8 Ag (Ag–O–Ag 105°) and 4 As. Through its 4 O, As shares corners with 12 Ag.", "The crystal lies 9 meV per atom above another structure of this formula, one built by analogy with a form of Ag₃VO₄, in space group C2/c. That structure has a formation energy of −0.757 eV per atom and 14.7 Å³ per atom, and is listed with 16 atoms in its primitive cell. On its own mesh of k-points, that structure's gap is 0.4 eV in r²SCAN (a full calculation, which looks between those k-points, may find it up to 1 eV narrower, or closed).", "The relaxed crystal is itself among the listed phases, one from the Materials Project, and the Materials Project or the COD lists a sample in its space group.", "No lower state came from starting with parallel or opposed spins.", "The band gap is indirect, from M to Γ. The least direct gap lies at Γ."]}, "run_times": {"relaxation_and_ground_state": ["r²SCAN single point, 9 runs (16 atoms): from 10 s (5×5×5 k-mesh, light settings) to 25 s (5×5×5 k-mesh, spin-polarised, light settings) on 4 vCPUs (AMD EPYC), summing to 2.5 min.", "r²SCAN single point, 4 runs (spin-polarised, light settings): from 10 s (16 atoms, 5×5×5 k-mesh) to 18 s (32 atoms, 54 k-points) on 16 vCPUs (AMD EPYC), summing to 60 s.", "r²SCAN relaxation (16 atoms, 5×5×5 k-mesh, 4 steps): 17 s on 4 vCPUs (AMD EPYC).", "r²SCAN single point with band energies, 2 runs (16 atoms, 256 k-points, bands at 72 k-points): 10 to 12 s each on 16 vCPUs (AMD EPYC).", "r²SCAN single point with band energies, 2 runs (16 atoms, 256 k-points): 22 s (bands at 12 k-points) and 24 s (bands at 20 k-points) on 4 vCPUs (AMD EPYC).", "Together these used 36 vCPU-minutes."]}}